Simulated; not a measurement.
{"formula": "AgAu2Al2", "space_group": "P-1", "property": "orbital make-up of the electronic states", "method": {"name": "r²SCAN, with Löwdin's projections of the states", "program": "our DFT code", "known_error": "In our tests on 61 crystals, our DFT code and VASP agreed within 0.05 eV on a centre and 1 point on a share nine times in ten, but another choice of orbitals often changes a share by 10 to 60% of itself, and typically moves a centre by 0.1 eV, or by 0.3 for an early metal's d and 0.7 for a metal's p."}, "notes": ["Our DFT code projects the states on free atoms' orbitals, made orthogonal by Löwdin's method, and our own script averages over energy, so counts and shares are approximate.", "A shell's centre is the mean energy of the middle 80% of its filled states, over all its element's atoms, and its marks are the means around their 10% and 90% points. Its count includes its share of the bonds, so a formally empty shell has one too.", "Energies are from the Fermi level, and states are counted down to −12 eV, or −17 for Al 3p. A shell may have gaps between its marks, so its centre is a mean and needn't be a level. Weight in a distant band can pull a mark far out, and the centre too.", "Densities of states are of both spins, and are converged to about 5%, except beside narrow peaks and in dips. Those at the Fermi level are averaged over about 0.1 eV, so beside a steep edge they take in its tail.", "The rest of the states lies in shells that aren't named, such as most elements' outer s, or in no orbital, as between the atoms. Most metals' empty p shells aren't projected on, so their neighbours' counts and shares take in part of that weight.", "These states are calculated without spin–orbit coupling, which would split Au 5d."], "values": {"filled_shells": {"Ag 4d": {"electrons_per_atom": 9.8, "centre_eV": -5.52, "lower_mark_eV": -6.9, "upper_mark_eV": -4.1}, "Au 5d": {"electrons_per_atom": 9.6, "centre_eV": -5.67, "lower_mark_eV": -7.3, "upper_mark_eV": -4.0}, "Al 3p": {"electrons_per_atom": 2.5, "centre_eV": -4.44, "lower_mark_eV": -8.5, "upper_mark_eV": -0.9}}, "states_at_the_fermi_level_per_eV_per_atom": 0.22, "mean_states_per_eV_per_atom_in_ranges_from_the_fermi_level": {"−1.5 to 0 eV": 0.26, "−0.3 to 0 eV": 0.2, "0 to 0.3 eV": 0.24, "0 to 1.5 eV": 0.27}, "shares_at_the_fermi_level_percent": {"Al 3p": 47, "Au 5d": 11, "Ag 4d": 4, "the rest": 38}, "states_at_the_fermi_level_per_eV_per_atom_of_its_element": {"Ag 4d": 0.048, "Au 5d": 0.059, "Al 3p": 0.25}}, "structure": {"cell": {"a": 5, "b": 5.04, "c": 7.148, "alpha": 78.62, "beta": 75.91, "gamma": 78.5}, "sites": [["Ag", "2i", 0.1231, 0.2398, 0.1999], ["Au", "2i", 0.1181, 0.2566, 0.6127], ["Au", "2i", 0.4662, 0.4256, 0.8228], ["Al", "2i", 0.2931, 0.9308, 0.9112], ["Al", "2i", 0.3345, 0.7766, 0.5089]], "relaxed_in": "r²SCAN", "starting_structure": "a calculated one from the Alexandria database"}, "ground_state": {"method": "r²SCAN", "program": "our DFT code", "energy_above_hull_meV_per_atom": 84, "magnetic_order": "none"}, "notes_on_the_results": {"notes": ["Within 1.5 eV of the Fermi level the density of states, per eV and atom and averaged over about 0.1 eV, is highest (0.31) at +1.30 eV. Within 1.5 eV of the Fermi level it is lowest (0.20) at −0.15 eV."]}, "run_times": {"this_property": ["Our DFT code, r²SCAN single point with density of states (10 atoms, 280 k-points, 1,960-point k-mesh for the density of states): 50 s on 16 vCPUs (AMD EPYC)."]}}